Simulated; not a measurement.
{"formula": "TeO2", "space_group": "P4_12_12", "property": "a dopant's or impurity's charge states, levels and formation energy", "of": {"defect": "P on O's site"}, "series": ["Guests on O's site in TeO2 (P4_12_12)", "P on O's site in different crystals"], "results": {"r²SCAN": {"method": {"name": "r²SCAN supercell at one k-point, searched from several starting structures in PBEsol, corrected for its size, and set against HSE06's band edges, with the energies of the states that are stable or nearly so from a larger supercell of 96 atoms", "program": "VASP 6.6.1 for the supercells and the alignment of the band edges, and our DFT code for the host's permittivities, gap in HSE06 and competing phases, with our own scripts for the search, the relaxations and the size correction", "known_error": "As it's run here, 23 levels of single acceptors were 0.20 eV from measured ones on average, or 48% of their mean depth, and mostly too deep. It gave no value for 1 more, which may be the harder ones. The tests of the method as it's run here weren't blind: the calculation, and our rules for which values count, were refined after results on those cases had been seen, though nothing was fitted to them. With earlier builds and no larger supercell, a blind test missed our pass mark on 15 acceptors, whose depths were 0.20 eV from measured ones on average (75% of the mean depth), and mostly too large. Formation energies were checked only for 8 interstitial 3d metals in Si, and were 0.43 eV (16%) from measured ones on average, and mostly too low.", "formation_energies": "They are VASP's, all lowered by 0.12 eV, which is our DFT code's difference from it on single points at a charge of +1, each with its own elements. That is because VASP's PAW files here are lighter. At a charge of +5 the shifted energy still lies about 0.13 eV above our DFT code's."}, "values": {"host_band_gap_in_HSE06_eV": 4.17, "stable_charges": null, "transition_levels": [{"charges": "+5/+3", "above_valence_band_eV": 1.89, "below_conduction_band_eV": 2.28}, {"charges": "+3/+1", "above_valence_band_eV": 2.01, "below_conduction_band_eV": 2.15}, {"charges": "+1/-1", "above_valence_band_eV": null, "below_conduction_band_eV": null}], "formation_energy_with_fermi_level_at_valence_band_top_eV": {"+5": -4.96, "+4": -2.83, "+3": -1.19, "+2": 1.05, "+1": 2.84, "0": 6.21, "-1": null}, "formation_energy_with_fermi_level_in_mid_gap_eV": 4.92, "growth_for_these_energies": {"favours_the_defect": "most", "chemical_potentials_from_elements_at_0_K_eV": {"P": -4.32, "O": -1.58}, "in_equilibrium_with": ["elemental Te", "solid P₂Te₄O₁₃ from the Materials Project"]}}, "bader_charges": {"method": "Bader's partition of r²SCAN's density in our DFT code, on VASP's structures and spins, in units of e. They are usually much smaller than formal charges.", "by_the_cell's_charge": {"+5": {"guest": 3.06, "atom_that_it_replaces": -1.24, "nearest_neighbours": [{"element": "O", "count": 3, "mean_charge": -1.46, "in_the_perfect_crystal": -1.24}]}, "+3": {"guest": 2.97, "atom_that_it_replaces": -1.24, "nearest_neighbours": [{"element": "O", "count": 3, "in_the_perfect_crystal": -1.24}]}, "+1": {"guest": 2.95, "atom_that_it_replaces": -1.24, "nearest_neighbours": [{"element": "O", "count": 3, "mean_charge": -1.5, "in_the_perfect_crystal": -1.24}]}, "−1": {"guest": -0.58, "atom_that_it_replaces": -1.24, "nearest_neighbours": [{"element": "Te", "count": 3, "mean_charge": 2.05, "in_the_perfect_crystal": 2.48}, {"element": "O", "count": 3, "mean_charge": -1.24, "in_the_perfect_crystal": -1.24}]}}}, "second_code": {"method": "Our DFT code repeated the stable states in r²SCAN as single points on VASP's structures and spins, with its own PAW files and its own energies of the elements. It then searched each for a lower electronic state, with the spin free and the atoms held. The structures, the band edges, any change in a larger supercell and any hydrogen-like estimate are taken from the first calculation, so those aren't checked.", "levels_above_valence_band": {"(+5/+3)": {"VASP_eV": 1.89, "dft_eV": 1.92, "difference_as_percent_of_the_gap": 0.7}, "(+3/+1)": {"VASP_eV": 2.01, "dft_eV": 2.04, "difference_as_percent_of_the_gap": 0.8}}, "formation_energy_from_the_elements_in_mid_gap": {"VASP_eV": 2.3, "dft_eV": 2.18, "difference_as_percent": -5.1}, "search_by_charge": {"+5": "It found no state more than 0.05 eV lower.", "+3": "It found no state more than 0.05 eV lower.", "+1": "It found no state more than 0.05 eV lower.", "−1": "It found no state more than 0.05 eV lower."}}}, "HSE06": {"method": {"name": "HSE06 supercell at one k-point, with the atoms relaxed from where r²SCAN left them after a search in PBEsol, and corrected for its size, with r²SCAN's changes of energy in a larger supercell of 96 atoms", "program": "Our DFT code, after the semilocal runs in VASP 6.6.1, with our own scripts for the search, the relaxations and the size correction", "known_error": "As it's run here, 22 levels of single acceptors were 0.12 eV from measured ones on average, or 29% of their mean depth. It gave no value for 2 more, which may be the harder ones. The tests of the method as it's run here weren't blind: the calculation, and our rules for which values count, were refined after results on those cases had been seen, though nothing was fitted to them."}, "values": {"host_band_gap_eV": 4.2, "stable_charges": null, "transition_levels": [{"charges": "+5/+3", "above_valence_band_eV": 1.81, "below_conduction_band_eV": 2.39}, {"charges": "+3/+1", "above_valence_band_eV": 1.95, "below_conduction_band_eV": 2.24}, {"charges": "+1/0", "above_valence_band_eV": null, "below_conduction_band_eV": null}, {"charges": "0/-1", "above_valence_band_eV": null, "below_conduction_band_eV": null}]}, "second_code": {"method": "For a random sample, VASP repeated this study in HSE06 with its own PAW files, from the same structures of r²SCAN's, which it relaxed. It shares the host's gap, the step from the supercell's k-point to the valence-band top, the permittivity and r²SCAN's changes in a larger supercell. It tried only the spins that r²SCAN had, and made no search for a lower state.", "levels_above_valence_band": {"(+5/+3)": {"dft_eV": 1.81, "VASP_eV": 1.78, "difference_as_percent_of_the_gap": -0.8}, "(+3/+1)": {"dft_eV": 1.95, "VASP_eV": 1.94, "difference_as_percent_of_the_gap": -0.3}}, "differences": "The charges that come out stable in the supercell, before any doubt of them, are +5, +3, +1, 0, −1 in our DFT code, but +5, +3, +1, −1 in VASP."}}, "DD-RSH-CAM": {"method": {"name": "DD-RSH-CAM supercell at one k-point, with the atoms relaxed from where r²SCAN left them after a search in PBEsol, and corrected for its size, with r²SCAN's changes of energy in a larger supercell of 96 atoms", "program": "Our DFT code, after the semilocal runs in VASP 6.6.1, with our own scripts for the search, the relaxations and the size correction", "known_error": "As it's run here, 20 levels of single acceptors were 0.53 eV from measured ones on average, or 122% of their mean depth, and mostly too deep. We count that as a miss. It gave no value for 4 more, which may be the harder ones. The tests of the method as it's run here weren't blind: the calculation, and our rules for which values count, were refined after results on those cases had been seen, though nothing was fitted to them."}, "values": {"host_band_gap_eV": 4.97, "stable_charges": null, "transition_levels": [{"charges": "+5/+3", "above_valence_band_eV": 2.25, "below_conduction_band_eV": 2.72}, {"charges": "+3/+1", "above_valence_band_eV": 2.33, "below_conduction_band_eV": 2.64}, {"charges": "+1/0", "above_valence_band_eV": 3.93, "below_conduction_band_eV": 1.04}, {"charges": "0/-1", "above_valence_band_eV": null, "below_conduction_band_eV": null}]}, "second_code": {"method": "For a random sample, VASP repeated this study in DD-RSH-CAM with its own PAW files, from the same structures of r²SCAN's, which it relaxed. It shares the host's gap, the step from the supercell's k-point to the valence-band top, the permittivity and r²SCAN's changes in a larger supercell. It tried only the spins that r²SCAN had, and made no search for a lower state.", "levels_above_valence_band": {"(+5/+3)": {"dft_eV": 2.25, "VASP_eV": 2.24, "difference_as_percent_of_the_gap": -0.3}, "(+3/+1)": {"dft_eV": 2.33, "VASP_eV": 2.29, "difference_as_percent_of_the_gap": -0.7}, "(+1/0)": {"dft_eV": 3.93, "VASP_eV": 3.88, "difference_as_percent_of_the_gap": -0.9}}}}}, "formation_energy_from_the_elements_in_mid_gap": {"about": "The guest comes from its element at 0 K, and any atom that it replaces returns to its own, so no compound limits their chemical potentials. The Fermi level is in the middle of HSE06's gap, and each method has its own lowest charge there. The elements have r²SCAN's structures and magnetic orders in each method, but for weak moments and moves worth under 0.05 eV, and any change that r²SCAN found in a larger supercell is added in each. Unless it's noted otherwise, the r²SCAN and rev-vdW-DF2 values are VASP's, shifted by our DFT code's difference from it on single points in r²SCAN. The HSE06 value comes from the same code and supercells as its levels, with no dispersion forces. The rev-vdW-DF2 value comes from single points in VASP on r²SCAN's structures and spins, at each charge within 0.5 eV of the lowest in r²SCAN. HSE06's and rev-vdW-DF2's formation energies haven't been checked against measurements.", "r²SCAN": {"program": "VASP, shifted towards our DFT code", "charge": 1, "energy_eV": 2.18}, "HSE06": {"no_value": "It isn't settled in this method."}, "rev-vdW-DF2": {"program": "VASP, shifted towards our DFT code", "charge": 1, "energy_eV": 2.17}, "agreement": {"on_the_sign": "they agree", "spread_eV": 0.01, "spread_as_percent_of_the_mean_size": 0}}, "explaining_quantities": {"about": "These are for the first supercell, and the charges that came out stable, except those whose energy is only an estimate. Each functional relaxes from the last one's structure, and stops once it's predicted to gain under 8 meV more (16 in r²SCAN, after its first step), so distances may be a few hundredths of an Å off its own minimum, or still the last one's. One k-point can split bonds that should be equal, by as much as 6% for a soft centre in a narrow gap, and so a splitting of that size doesn't show a real distortion. A guest's move off its site may be false too. Orbitals are Kohn–Sham ones at the supercell's one k-point, which misses the band edges, and count from that functional's own valence-band top with no correction for the cell's charge, so they aren't transition levels. The nearest atoms needn't all be bonded.", "host_band_edges_on_r²SCAN's_structure_with_the_mean_potentials_aligned": {"r²SCAN": {"valence_band_top_eV": 0.0, "conduction_band_bottom_eV": 3.41}, "HSE06": {"valence_band_top_eV": -0.56, "conduction_band_bottom_eV": 3.61}}, "host_static_permittivity_in_r²SCAN_principal_values": [19.5, 19.5, 24.2], "r²SCAN": {"moments_and_shares": "within VASP's atomic spheres", "nearest_atoms_of_the_replaced_atom_Å": {"Te": [1.88, 2.12]}, "by_charge": {"+5": {"is_settled": false, "nearest_atoms_Å": {"O": [1.53, 1.54]}, "guest_off_its_site_Å": 1.72, "largest_move_of_a_host_atom_Å": 1.4, "the_cell's_moment_μB": 0, "highest_filled_orbital": {"eV": 0.22, "percent_on_the_guest": 2}, "lowest_empty_orbital": {"eV": 3.05, "percent_on_the_guest": 0}}, "+3": {"is_settled": false, "nearest_atoms_Å": {"O": [1.54, 1.55]}, "guest_off_its_site_Å": 1.92, "largest_move_of_a_host_atom_Å": 1.61, "the_cell's_moment_μB": 0, "highest_filled_orbital": {"eV": 1.38, "percent_on_the_guest": 0}, "lowest_empty_orbital": {"eV": 3.07, "percent_on_the_guest": 0}}, "+1": {"is_settled": false, "nearest_atoms_Å": {"O": [1.52, 1.54]}, "guest_off_its_site_Å": 1.83, "largest_move_of_a_host_atom_Å": 2.3, "the_cell's_moment_μB": 0, "highest_filled_orbital": {"eV": 1.25, "percent_on_the_guest": 0}, "lowest_empty_orbital": {"eV": 3.14, "percent_on_the_guest": 0}}, "-1": {"is_settled": false, "nearest_atoms_Å": {"Te": [2.4, 2.45, 2.65], "O": [2.74, 2.85, 2.87]}, "guest_off_its_site_Å": 0.56, "largest_move_of_a_host_atom_Å": 0.41, "the_cell's_moment_μB": 0, "highest_filled_orbital": {"eV": 1.08, "percent_on_the_guest": 36}, "lowest_empty_orbital": {"eV": 3.47, "percent_on_the_guest": 0}}}}, "HSE06": {"moments_and_shares": "Hirshfeld's and Voronoi's, in our DFT code", "nearest_atoms_of_the_replaced_atom_Å": {"Te": [1.87, 2.11]}, "by_charge": {"+5": {"is_settled": false, "nearest_atoms_Å": {"O": [1.53, 1.54]}, "guest_off_its_site_Å": 1.73, "largest_move_of_a_host_atom_Å": 1.41, "the_cell's_moment_μB": 0, "highest_filled_orbital": {"eV": 0.19, "percent_on_the_guest": 7}, "lowest_empty_orbital": {"eV": 3.87, "percent_on_the_guest": 1}}, "+3": {"is_settled": false, "nearest_atoms_Å": {"O": [1.53, 1.55]}, "guest_off_its_site_Å": 1.93, "largest_move_of_a_host_atom_Å": 1.62, "the_cell's_moment_μB": 0, "highest_filled_orbital": {"percent_on_the_guest": 2}, "lowest_empty_orbital": {"eV": 3.9, "percent_on_the_guest": 0}}, "+1": {"is_settled": false, "nearest_atoms_Å": {"O": [1.55]}, "guest_off_its_site_Å": 1.83, "largest_move_of_a_host_atom_Å": 2.3, "the_cell's_moment_μB": 0, "highest_filled_orbital": {"eV": 1.32, "percent_on_the_guest": 2}, "lowest_empty_orbital": {"eV": 3.96, "percent_on_the_guest": 0}}, "0": {"is_settled": false, "nearest_atoms_Å": {"O": [1.52, 1.53, 1.55]}, "guest_off_its_site_Å": 1.83, "largest_move_of_a_host_atom_Å": 2.36, "the_cell's_moment_μB": 1, "moment_on_the_guest_μB": 0.0, "highest_filled_orbital": {"eV": 1.9, "percent_on_the_guest": 0}, "lowest_empty_orbital": {"eV": 3.23, "percent_on_the_guest": 0}}, "-1": {"is_settled": false, "nearest_atoms_Å": {"Te": [2.4, 2.45, 2.69], "O": [2.75, 2.82, 2.87]}, "guest_off_its_site_Å": 0.59, "largest_move_of_a_host_atom_Å": 0.4, "the_cell's_moment_μB": 0, "highest_filled_orbital": {"eV": 1.25, "percent_on_the_guest": 46}, "lowest_empty_orbital": {"eV": 4.29, "percent_on_the_guest": 2}}}}, "DD-RSH-CAM": {"moments_and_shares": "Hirshfeld's and Voronoi's, in our DFT code", "nearest_atoms_of_the_replaced_atom_Å": {"Te": [1.85, 2.09]}, "by_charge": {"+5": {"is_settled": false, "nearest_atoms_Å": {"O": [1.53]}, "guest_off_its_site_Å": 1.7, "largest_move_of_a_host_atom_Å": 1.44, "the_cell's_moment_μB": 0, "highest_filled_orbital": {"eV": 0.16, "percent_on_the_guest": 7}, "lowest_empty_orbital": {"eV": 4.65, "percent_on_the_guest": 1}}, "+3": {"is_settled": false, "nearest_atoms_Å": {"O": [1.52, 1.54]}, "guest_off_its_site_Å": 1.91, "largest_move_of_a_host_atom_Å": 1.66, "the_cell's_moment_μB": 0, "highest_filled_orbital": {"eV": 1.5, "percent_on_the_guest": 2}, "lowest_empty_orbital": {"eV": 4.67, "percent_on_the_guest": 0}}, "+1": {"is_settled": false, "nearest_atoms_Å": {"O": [1.5, 1.53]}, "guest_off_its_site_Å": 1.79, "largest_move_of_a_host_atom_Å": 2.31, "the_cell's_moment_μB": 0, "highest_filled_orbital": {"eV": 1.38, "percent_on_the_guest": 0}, "lowest_empty_orbital": {"eV": 4.81, "percent_on_the_guest": 0}}, "0": {"is_settled": false, "nearest_atoms_Å": {"O": [1.5, 1.53]}, "guest_off_its_site_Å": 1.79, "largest_move_of_a_host_atom_Å": 2.36, "the_cell's_moment_μB": 1, "moment_on_the_guest_μB": 0.0, "highest_filled_orbital": {"eV": 1.96, "percent_on_the_guest": 0}, "lowest_empty_orbital": {"eV": 3.97, "percent_on_the_guest": 0}}, "-1": {"is_settled": false, "nearest_atoms_Å": {"Te": [2.39, 2.47, 2.71], "O": [2.84, 2.89]}, "guest_off_its_site_Å": 0.61, "largest_move_of_a_host_atom_Å": 0.41, "the_cell's_moment_μB": 0, "highest_filled_orbital": {"eV": 1.42, "percent_on_the_guest": 49}, "lowest_empty_orbital": {"eV": 5.09, "percent_on_the_guest": 2}}}}}, "structure": {"host": {"relaxed_in": "r²SCAN", "relaxed_by": "our DFT code", "cell": {"a": 4.844, "c": 7.703}, "sites": [["Te", "4a", 0.0299, 0.0299, 0], ["O", "8b", 0.1388, 0.2619, 0.1841]], "starting_structure": "a measured one from the Crystallography Open Database"}, "defect_in_r²SCAN": {"supercell_vectors_Å": [[-9.689, 0.0, 0.0], [0.0, -9.689, 0.0], [-4.844, -4.844, 7.703]], "the_16_nearest_atoms_from_the_guest_by_charge_Å": {"+5, not settled": [["O", 0.72, 1.02, 0.84], ["O", 0.77, -0.45, -1.25], ["O", -1.47, 0.36, -0.28], ["Te", -0.41, -2.3, 0.87], ["O", 1.45, -2.29, 1.34], ["Te", 2.48, 0.92, -1.75], ["O", -0.97, 2.19, -2.18], ["Te", -2.67, 0.89, -1.86], ["O", 3.46, 0.26, -0.28], ["O", -0.96, -2.73, -1.99], ["O", -1.14, -2.12, 2.68], ["Te", 2.31, 0.81, 2.69], ["Te", -0.2, 3.64, 0.17], ["O", -1.93, -0.29, -3.13], ["Te", -2.89, 1.16, 2.16], ["Te", -0.37, -1.68, -3.43]], "+3, not settled": [["O", 0.65, 0.96, 0.98], ["O", 0.67, -0.03, -1.39], ["O", -1.52, 0.3, -0.12], ["Te", 0.02, -2.4, 0.47], ["O", 1.24, -2.07, 2.0], ["Te", 2.49, 1.19, -1.54], ["O", -1.03, 2.38, -1.9], ["O", -1.01, -2.52, -1.85], ["O", 3.31, 0.34, -0.08], ["Te", -2.76, 0.99, -1.59], ["O", -1.97, -0.12, -2.92], ["Te", -0.45, -1.51, -3.33], ["Te", -0.31, 3.7, 0.42], ["Te", 2.16, 0.9, 2.91], ["O", -1.49, -2.09, 3.03], ["Te", -2.97, 1.31, 2.34]], "+1, not settled": [["O", 0.37, 0.7, 1.29], ["O", 0.85, 0.26, -1.23], ["O", -1.48, 0.35, -0.26], ["Te", 0.14, -2.4, 0.28], ["O", 1.47, -1.98, 1.7], ["O", -0.8, 2.41, -2.08], ["Te", -2.57, 1.2, -1.77], ["O", -0.78, -2.47, -2.12], ["Te", 2.08, 1.77, 2.11], ["Te", 2.62, 1.43, -1.76], ["O", 3.45, 0.69, -0.22], ["O", -1.84, -0.01, -3.01], ["O", -1.22, -1.81, 2.8], ["Te", -0.2, -1.27, -3.47], ["Te", 0.09, 3.76, 0.4], ["Te", -2.73, 1.51, 2.18]], "-1, not settled": [["Te", -0.25, -1.48, -1.87], ["Te", 2.11, 1.23, 0.15], ["Te", -0.42, -1.62, 2.06], ["O", 1.09, 1.9, 1.65], ["O", -1.57, 0.2, -2.37], ["O", -1.68, -2.2, 0.76], ["Te", -2.91, 1.14, 0.15], ["O", 1.62, 2.38, -1.32], ["O", -1.56, 2.7, 0.66], ["O", -2.04, -0.27, 2.55], ["O", 1.43, -2.66, -1.33], ["O", 0.86, -0.92, -3.28], ["O", 0.79, -3.26, 1.49], ["O", 2.7, -0.34, 2.55], ["O", 3.2, -2.13, 0.64], ["Te", -0.45, 3.29, 2.08]]}}}, "notes": {"on all the methods": ["Charges from +5 to −1 were calculated, in a supercell of 48 atoms whose images lie 9.7 Å apart. There, at one mean-value k-point, away from Γ, VASP relaxed 138 defect structures with PBEsol, and then, with r²SCAN, the best at each charge that the defect held. A relaxation stops, often at its first step in the second functional, once it is predicted to gain under 4 meV more in the first or 8 meV in the second (16 after its first step), and that gain is counted. One that runs out of steps may have up to 50 meV left. The size correction (after Kumagai and Oba) uses a static permittivity of 19 to 24 by axis. Of the structures in PBEsol, 52 began from random distortions, at charges of +5, +4, +3, +2 and −1, and four of these came to no usable end. Where PBEsol left other forms near the best there, the lowest few were relaxed in r²SCAN too. Last, 13 in PBEsol began from the best structure of a nearby charge, which led to a lower state at a charge of +3, +2, +1 and 0. That stage, with its finds carried to nearby charges, lowered the first supercell's own state by 0.46 eV at +3, 0.66 eV at +2, 2.05 eV at +1 and 1.79 eV at 0. Since the first supercell's size can decide between close structures, one more of them, at a charge of +3, was relaxed in r²SCAN in a larger one too. No clearly lower state came of that.", "Only the nearest neighbours are listed, so longer bonds may be left out.", "Every value leaves out spin–orbit coupling, which in r²SCAN narrows the host's gap by 0.09 eV (3%).", "The host was relaxed with its symmetry kept. On a coarser k-mesh that both codes took, VASP's gap with the supercell's PAW files differs from our DFT code's in HSE06 by +0.014 eV (+0.3%), and in DD-RSH-CAM by −0.061 eV (−1.2%). The conduction-band bottom is set by our DFT code's gap, so depths below it from VASP's cells would change by as much against VASP's own.", "DD-RSH-CAM's share of exact exchange comes from the electronic permittivity in r²SCAN, and wasn't made self-consistent. Fitted to the screening in the random-phase approximation on r²SCAN's bands, its inverse range is 1.34 Å⁻¹.", "The search can still miss a lower structure. In 91 settled defects of a random sample, twelve further random starting structures at each charge that they held lowered the least energy at some Fermi level by over 0.1 eV in 11, in r²SCAN's first supercell. The median of those falls was 0.4 eV (17% of the gap), and the largest 1.9 eV. Counting unstable charges too, 27 of 424 states fell by over 0.1 eV. This record's values include no such further random structures.", "At a charge of +3, the search's last stage replaced its earlier state, for a gain of under 0.5 eV. That earlier state could still be the lower in a larger supercell or a hybrid.", "To scale any error here, 0.1 eV is 2.4% of this crystal's gap in HSE06. The tests and other runs of ours that the methods' notes cite mostly used earlier builds of the programs."], "on r²SCAN": ["Aligned by the mean electrostatic potential, HSE06's valence-band top lies 0.56 eV below r²SCAN's, and its conduction-band bottom 0.20 eV above r²SCAN's, whose gap is 3.41 eV with the supercell's settings. Unless it is said below, a deep level stays put while those edges move, so its depth changes by that edge's shift.", "With r²SCAN, VASP also relaxed the states that are stable or nearly so in a larger supercell, of 96 atoms whose images lie 12.4 Å apart, and corrected them likewise. That changed their energies by +0.55 eV at +5, +0.45 eV at +4, +0.47 eV at +3, +0.28 eV at +2, +0.15 eV at +1, +0.43 eV at 0 and 0.00 eV at −1. The results include those changes, while the structures and the relaxation that follows a capture are the first cell's. Any other charge takes the change of the nearest one that was repeated. Counting from the valence-band top, the first cell alone gave (+5/+3) at 1.93 eV; (+3/+1) at 2.17 eV; (+1/0) at 3.10 eV; (0/−1) at 3.80 eV. Not all of that is settled. A still larger cell might move (+3/+1) and the formation energy by up to as much again, either way.", "The level (+5/+3) takes more than one electron at once (negative U), and there the charge +4 lies 0.24 eV higher. The level (+3/+1) takes more than one electron at once (negative U), and there the charge +2 lies 0.22 eV higher.", "At a charge of −1, it has 3 Te at 2.40 to 2.65 Å and 3 O at 2.74 to 2.87 Å, where O had 2 Te at 1.88 to 2.13 Å and 3 O at 2.70 to 2.93 Å, and lies 0.6 Å off the site.", "The following capture's numbers are only for information, and aren't settled, since the energy of one of its two charges isn't. At a charge of −1 the defect can capture a hole from the valence-band top, which frees 3.37 eV. Of that relaxation, 0.27 eV is the correction for the cell's size, mostly for the ions' polarisation beyond it. The motion and its forces are only those within the cell. An atom moves by 1.5 Å or more, even to the nearest copy of the final structure. Any error in HSE06's gap passes into these energies. So this capture's relaxation probably includes a step from one well to another, which one pair of parabolas doesn't describe, and no phonon energy, Huang–Rhys factor, barrier or width is given. This capture is at the level (0/−1), 3.37 eV above the valence-band top and 0.79 eV below the conduction-band bottom. That isn't among the levels above, since the state at a charge of 0 misses being stable by 0.00 eV where it comes nearest. In that state, with one unpaired electron and 57% of the atoms' spin on two Te, it has 3 O at 1.53 Å, where O had 2 Te at 1.88 to 2.13 Å (of which 2 Te are now 2.50 to 3.55 Å away), and lies 1.8 Å off the site, and one O atom has moved 2.4 Å towards the defect's site.", "At a charge of +5 and +1 at least one starting structure didn't settle, or moved atoms too far out for this cell, and is left out. At a charge of −1 the search's last stage found a form 0.3 eV lower in PBEsol. It isn't counted, since it moved atoms too far out for this cell, may have distorted the crystal as a whole, or didn't settle in r²SCAN, so such a state isn't ruled out, and the energy and levels at that charge may be off by as much. At a charge of +5 the correction for the cell's size is 2.1 eV. It takes the charge as a point, and hasn't been tested here at so high a charge, so what rests on that state is less sure than usual. The search stops at a charge of +5, though the defect may have more electrons to lose. So a level may be missing, and the formation energy too high where the Fermi level is low. Runs beyond it were made, but some didn't settle or moved atoms too far out for this cell.", "At a charge of −1 a lower form was found that couldn't be counted, so its energy and levels aren't settled.", "These numbers aren't settled, and are only for information. The charges that came out stable are +5, +3, +1 and −1. With the Fermi level at the valence-band top, the formation energy came out at 9.59 eV at a charge of −1. Counted from the valence-band top, the runs put the level (+1/−1) at 3.37 eV.", "O₂ is taken as no richer than at 1000 K and 1 bar, and all else is at 0 K. With the Fermi level less than 0.99 eV above the valence-band top its energy is below zero, so it would form until it had pushed the Fermi level back.", "The size correction reaches 2.1 eV in the first supercell, so the energy at a charge of +5 is less sure. HSE06 often makes so wide a gap too narrow, by a few tenths of an eV or, in the widest, by over 2 eV, so levels may lie further from one edge or both than is given, and one just inside the true gap may be missed. The edges' error also passes into the formation energies of charged states, and of those with a shallow or localised carrier.", "The chemical potentials rest on energies at 0 K in r²SCAN, by our DFT code, of the elements, the host and any competing phases, each relaxed within its symmetry and searched for lower magnetic states in small cells. Those phases were picked from lists of known and predicted crystals by earlier calculations and learned potentials' estimates, so one may have been missed. Unmeasured cells that seem to be only the host with a little of the guest weren't counted.", "Between the charges +5 and +3 this P's Bader charge changes by only 0.09 e, so the carriers that make that difference probably lie mostly on the host's atoms.", "Between the charges +3 and +1 this P's Bader charge changes by only 0.02 e, so the carriers that make that difference probably lie mostly on the host's atoms."], "on HSE06": ["Our DFT code then relaxed the perfect cell and seven of the defect's structures in HSE06, on the same lattice. The perfect cell's atoms moved by up to 0.02 Å, which gained 0.09 eV, and the defect's structures were given the same moves beforehand. The valence-band top and the gap of 4.20 eV are HSE06's by our DFT code for the crystal's own cell, whose atoms were relaxed likewise, but on a k-mesh and with its symmetry kept. That widened the gap by 0.03 eV.", "The study in r²SCAN has these doubts. At a charge of −1 a lower form was found that couldn't be counted, so its energy and levels aren't settled. The hybrid started only from its structures, so a level beside a charge of −1 isn't settled here either.", "This hybrid lacks a form that a semilocal search found. A form at a charge of −1, which couldn't be counted, may leave 0 unstable, so the energy and levels at 0 aren't settled.", "At each structure's end our DFT code searched for a lower electronic state, with the net spin free. The atoms were held in that search, so it can miss a state that is lower only once they have moved. For the states that count it found none more than 0.03 eV lower.", "With r²SCAN, VASP also relaxed the states that are stable or nearly so in a larger supercell, of 96 atoms whose images lie 12.4 Å apart, and corrected them likewise. That changed their energies by +0.55 eV at +5, +0.45 eV at +4, +0.47 eV at +3, +0.28 eV at +2, +0.15 eV at +1, +0.43 eV at 0 and 0.00 eV at −1. HSE06 wasn't run in that cell, and its energies at those charges are given the same changes. A still larger cell might move a level by up to as much again, either way. Any other charge takes the change of the nearest one that was repeated.", "As the Fermi level rises through the gap, the defect's charge seems to go from +5 to +3, then +1, then 0, then −1. (+5/+3) lies 1.81 eV above the valence-band top and 2.39 eV below the conduction-band bottom. It takes more than one electron at once (negative U), and there the charge +4 lies 0.29 eV higher. (+3/+1) lies 1.95 eV above the valence-band top and 2.24 eV below the conduction-band bottom. It takes more than one electron at once (negative U), and there the charge +2 lies 0.28 eV higher. (+1/0) isn't settled, and came out 3.39 eV above the valence-band top and 0.81 eV below the conduction-band bottom. (0/−1) isn't settled, and came out 3.40 eV above the valence-band top and 0.79 eV below the conduction-band bottom.", "Counting from the valence-band top, the study from r²SCAN's energies, in HSE06's gap of 4.17 eV on r²SCAN's structure, has (+5/+3) at 1.89 eV; (+3/+1) at 2.01 eV; (+1/−1) at 3.37 eV. Not all of that study's levels are settled.", "At a charge of −1, it has 3 Te at 2.40 to 2.69 Å and 3 O at 2.75 to 2.87 Å, where O had 2 Te at 1.87 to 2.12 Å and 3 O at 2.70 to 2.95 Å, and lies 0.6 Å off the site. At a charge of 0, with one unpaired electron and 62% of the atoms' spin on two Te, it has 3 O at 1.53 Å, where O had 2 Te at 1.87 to 2.12 Å (of which 2 Te are now 2.47 to 3.57 Å away), and lies 1.8 Å off the site, and one O atom has moved 2.4 Å towards the defect's site.", "The defect's own relaxation in HSE06 gained 0.05 eV at +5, 0.04 eV at +4, 0.04 eV at +3, 0.03 eV at +2, 0.04 eV at +1, 0.04 eV at 0 and 0.03 eV at −1.", "The following capture's numbers are only for information, and aren't settled, since its level isn't. At a charge of −1 the defect can capture a hole from the valence-band top, which frees 3.40 eV. Of that relaxation, 0.27 eV is the correction for the cell's size, mostly for the ions' polarisation beyond it. The motion and its forces are only those within the cell. An atom moves by 1.5 Å or more, even to the nearest copy of the final structure. Any error in HSE06's gap passes into these energies. So this capture's relaxation probably includes a step from one well to another, which one pair of parabolas doesn't describe, and no phonon energy, Huang–Rhys factor, barrier or width is given.", "At a charge of +5 and +1 at least one starting structure didn't settle, or moved atoms too far out for this cell, and is left out. At a charge of −1 the search's last stage found a form 0.3 eV lower in PBEsol. It isn't counted, since it moved atoms too far out for this cell, may have distorted the crystal as a whole, or didn't settle in r²SCAN, so such a state isn't ruled out, and the energy and levels at that charge may be off by as much. At a charge of +5 the correction for the cell's size is 1.1 eV. It takes the charge as a point, and hasn't been tested here at so high a charge, so what rests on that state is less sure than usual. The search stops at a charge of +5, though the defect may have more electrons to lose. So a level may be missing where the Fermi level is low. Runs beyond it were made, but some didn't settle or moved atoms too far out for this cell.", "HSE06 often makes so wide a gap too narrow, by a few tenths of an eV or, in the widest, by over 2 eV, so levels may lie further from one edge or both than is given, and one just inside the true gap may be missed."], "on DD-RSH-CAM": ["In DD-RSH-CAM the two codes differ on the level (0/−1) by 0.20 eV, or 4% of the gap.", "Our DFT code then relaxed the perfect cell and seven of the defect's structures in DD-RSH-CAM, on the same lattice. The perfect cell's atoms moved by up to 0.05 Å, which gained 0.74 eV, and the defect's structures were given the same moves beforehand. The valence-band top and the gap of 4.97 eV are DD-RSH-CAM's by our DFT code for the crystal's own cell, whose atoms were relaxed likewise, but on a k-mesh and with its symmetry kept. That widened the gap by 0.08 eV. DD-RSH-CAM's share of exact exchange falls from 100% at short range to 20% at long range, which is the inverse of the crystal's electronic permittivity, and is half way between at 0.4 Å.", "The study in r²SCAN has these doubts. At a charge of −1 a lower form was found that couldn't be counted, so its energy and levels aren't settled. The hybrid started only from its structures, so a level beside a charge of −1 isn't settled here either.", "At each structure's end our DFT code searched for a lower electronic state, with the net spin free. The atoms were held in that search, so it can miss a state that is lower only once they have moved. For the states that count it found none more than 0.03 eV lower.", "With r²SCAN, VASP also relaxed the states that are stable or nearly so in a larger supercell, of 96 atoms whose images lie 12.4 Å apart, and corrected them likewise. That changed their energies by +0.55 eV at +5, +0.45 eV at +4, +0.47 eV at +3, +0.28 eV at +2, +0.15 eV at +1, +0.43 eV at 0 and 0.00 eV at −1. DD-RSH-CAM wasn't run in that cell, and its energies at those charges are given the same changes. A still larger cell might move a level by up to as much again, either way. Any other charge takes the change of the nearest one that was repeated.", "As the Fermi level rises through the gap, the defect's charge seems to go from +5 to +3, then +1, then 0, then −1. (+5/+3) lies 2.25 eV above the valence-band top and 2.72 eV below the conduction-band bottom. It takes more than one electron at once (negative U), and there the charge +4 lies 0.48 eV higher. (+3/+1) lies 2.33 eV above the valence-band top and 2.64 eV below the conduction-band bottom. It takes more than one electron at once (negative U), and there the charge +2 lies 0.32 eV higher. (+1/0) lies 3.93 eV above the valence-band top and 1.04 eV below the conduction-band bottom. (0/−1) isn't settled, and came out 4.06 eV above the valence-band top and 0.91 eV below the conduction-band bottom.", "Counting from the valence-band top, the study from r²SCAN's energies, in HSE06's gap of 4.2 eV, has (+5/+3) at 1.89 eV; (+3/+1) at 2.01 eV; (+1/−1) at 3.37 eV. That puts (+5/+3) 2.28 eV, (+3/+1) 2.15 eV and (+1/−1) 0.79 eV below HSE06's conduction-band bottom. Not all of that study's levels are settled.", "At a charge of 0, with one unpaired electron and 45% of the atoms' spin on one Te, it has 3 O at 1.50 to 1.53 Å, where O had 2 Te at 1.85 to 2.10 Å (of which 2 Te are now 2.45 to 3.57 Å away), and lies 1.8 Å off the site, and one O atom has moved 2.4 Å towards the defect's site.", "The defect's own relaxation in DD-RSH-CAM gained 0.28 eV at +5, 0.23 eV at +4, 0.27 eV at +3, 0.21 eV at +2, 0.22 eV at +1, 0.23 eV at 0 and 0.06 eV at −1.", "The following capture's numbers are only for information, and aren't settled, since its level isn't. At a charge of −1 the defect can capture a hole from the valence-band top, which frees 4.06 eV. Of that relaxation, 0.28 eV is the correction for the cell's size, mostly for the ions' polarisation beyond it. The motion and its forces are only those within the cell. An atom moves by 1.5 Å or more, even to the nearest copy of the final structure. Any error in DD-RSH-CAM's gap passes into these energies. So this capture's relaxation probably includes a step from one well to another, which one pair of parabolas doesn't describe, and no phonon energy, Huang–Rhys factor, barrier or width is given.", "At a charge of +5 and +1 at least one starting structure didn't settle, or moved atoms too far out for this cell, and is left out. At a charge of −1 the search's last stage found a form 0.3 eV lower in PBEsol. It isn't counted, since it moved atoms too far out for this cell, may have distorted the crystal as a whole, or didn't settle in r²SCAN, so such a state isn't ruled out, and the energy and levels at that charge may be off by as much. At a charge of +5 the correction for the cell's size is 1.0 eV. It takes the charge as a point, and hasn't been tested here at so high a charge, so what rests on that state is less sure than usual. The search stops at a charge of +5, though the defect may have more electrons to lose. So a level may be missing where the Fermi level is low. Runs beyond it were made, but some didn't settle or moved atoms too far out for this cell.", "In our tests on oxides of Zn, Cd or main-group metals, DD-RSH-CAM's gap was usually wider than the measured one, in nine of them by 0.7 eV on average. So this gap may be too wide, and levels may lie nearer one edge or both than is given."]}, "run_times": ["HSE06 single point, with a search for lower states, in our DFT code, 2 runs (48 atoms): 151 to 600 s each on 8 vCPUs (AMD EPYC, Intel Xeon).", "HSE06 relaxation, with a search for lower states, in our DFT code, 8 runs (48 atoms): 140 to 1,310 s each on 8 vCPUs (AMD EPYC, Intel Xeon).", "HSE06 band edges of the host in our DFT code (12 atoms): 13 s on 16 vCPUs (AMD EPYC).", "HSE06 relaxation of the host's own cell in our DFT code (12 atoms): 64 s on 8 vCPUs (Intel Xeon).", "HSE06 band edges of the host in our DFT code (12 atoms): 73 s on 8 vCPUs (Intel Xeon).", "DD-RSH-CAM single point, with a search for lower states, in our DFT code, 2 runs (48 atoms): 201 to 397 s each on 8 vCPUs (AMD EPYC, Intel Xeon).", "DD-RSH-CAM relaxation, with a search for lower states, in our DFT code, 8 runs (48 atoms): 189 to 2,585 s each on 8 vCPUs (AMD EPYC, Intel Xeon).", "DD-RSH-CAM band edges of the host in our DFT code (12 atoms): 32 s on 16 vCPUs (AMD EPYC).", "DD-RSH-CAM relaxation of the host's own cell in our DFT code (12 atoms): 380 s on 8 vCPUs (Intel Xeon).", "DD-RSH-CAM band edges of the host in our DFT code (12 atoms): 66 s on 8 vCPUs (AMD EPYC).", "HSE06 single point of a reference in our DFT code, 2 runs (2 to 4 atoms): 10 to 20 s each on 8 vCPUs (AMD EPYC).", "r²SCAN single point, with a search for lower states, in our DFT code, 5 runs (48 atoms): 40 to 192 s each on 8 vCPUs (AMD EPYC, Intel Xeon).", "r²SCAN single point of a reference in our DFT code, 2 runs (2 to 4 atoms): 3 to 9 s each on 8 vCPUs (AMD EPYC)."]}